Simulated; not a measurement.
{"step": "Al(C2H5)(EtCp)* → Al(C2H5)* + (EtCp)*", "abbreviations": {"EtCp": "ethylcyclopentadienyl, C7H9"}, "face": "IrAl(110)", "about": "Part of a network of reactions for the thermal atomic layer deposition of IrAl on itself. The slab was cut from the crystal at rev-vdW-DF2's lattice (a = 3.006 Å), and is 6.5 Å thick, with its lowest 50% of atoms held and Al and Ir outermost. In rev-vdW-DF2 it had the lowest surface energy, by only 1 to 3%, of 8 endings of 5 low-index faces that aren't polar, each in its smallest cell, at chemical potentials midway between those of the film's equilibria with its two neighbouring solids. In rev-vdW-DF2's tests of this slab with Cl, CO and an adatom, a finer k-mesh than the energies' moved an energy of adsorption by up to 0.04 eV (2.2%), a wider cell (where the site was the same) by 0.02 eV (1.0%), and more held layers by 0.08 eV (4.1%), where the percentages are of those energies' mean size.", "method": "Plane-wave PAW DFT in our DFT code. rev-vdW-DF2 made the structures and vibrations, from starts that learned potentials proposed, and r²SCAN+rVV10, optB88-vdW and RPBE are single points on those structures. optB88-vdW is close kin to rev-vdW-DF2, so their agreement shows little, and RPBE has no dispersion, so it binds large fragments too weakly. A star marks what is adsorbed. Each fragment is alone in its cell on a clean face, where a film that grows is crowded and rough. Energies are electronic, with no zero-point energy unless they say so. The slab is Al56Ir56, with its lowest 56 atoms held, in a cell of 1.79 nm² by 25 Å, with a dipole correction. Its k-mesh is 2×2 shifted for structures and 2×2 shifted for energies, which are extrapolated from a Gaussian smearing of 0.2 eV. Each energy had a search for lower electronic states. rev-vdW-DF2's also tested for a magnet, and the other methods have spin only where it found one. Wavenumbers are with the slab held still, so by the reduced mass the stretch of a bond to one of its atoms is too low, by up to about half where that atom is much the lighter. Reactants and products are each at their lowest found, and apart, from runs that aren't among those timed here. Atoms count as bonded within 1.22 times the sum of their covalent radii plus 0.1 Å, and hollows of different stacking aren't told apart.", "search": "The learned potential PET-MAD began 32 scans, and refined the lowest, which it also tried at 24 other places. Another learned potential climbed from 32 copies of the lowest tops. DFT tried 2 of the lowest paths, and a lower one may exist. Moves between sites and conformers are taken to be faster than the step. One calculator jumped between all these structures, which is the likely cause of any warning on its trajectory's energy.", "known_errors": ["Against 15 barriers of small molecules on Ru, Rh, Ir and NiAl, derived from measurements (three are those of functionals that match molecular beams, one of them RPBE), the mean absolute error was 0.41 eV (46% of the mean size) in rev-vdW-DF2, 0.50 (55%) in r²SCAN+rVV10, 0.35 (39%) in optB88-vdW and 0.16 (18%) in RPBE. On average rev-vdW-DF2 put the 7 from the gas 0.56 eV (77%) too low, the 5 splittings on the surface 0.29 eV (31%) too low and the 3 recombinations 0.28 eV (22%) too high. In rev-vdW-DF2, 29 differences between them of over 0.2 eV (0.87 on average) were 58% off, and 86% had the right sign. So rev-vdW-DF2 missed our pass mark (0.2 eV and 25%, with differences under 50% off and 85% right in sign). RPBE met it. Trends between faces are barely tested. No measured case had a halogen, a precursor or a large ligand, or was on Mo or a silicide.", "In all 26 whole reactions that were checked against tabulated enthalpies (of metal halides, carbonyls and RuO₄), all four methods put the way from the gaseous precursor to the film too far uphill, by a mean 1.6 to 1.9 eV a molecule (47% to 57% of the mean size). Their spread doesn't show this error, and how it's shared among the steps is unknown.", "A random 162 steps were searched again on PET-MAD alone, about three times as hard and from another seed. In rev-vdW-DF2 its top was over 0.1 eV lower (about 14% of a typical barrier) in 24, and that much higher in 11. Only 10 of the lower ones were converged saddles that lead to the products, and those were at most 0.5 eV lower.", "As a test of the program alone, VASP made r²SCAN+rVV10 single points on the same structures for 1099 steps of smaller fragments without spin. Its barriers differed from our DFT code's by a mean 0.004 eV (0.6% of their mean size), and by at most 0.03."], "outcome": "The top is a saddle that was converged on DFT's forces, with a negative curvature along its mode. DFT relaxations from its two sides gave the structures before and after it. Those could stop at 0.05 eV/Å, so either may be a shelf and no true minimum.", "top_above_the_reactants_eV": {"rev-vdW-DF2": 0.4, "r²SCAN+rVV10": 0.48, "optB88-vdW": 0.35, "RPBE": 0.33, "range": "0.15 eV, 38% of their mean size (0.13 eV without RPBE)"}, "reaction_energy_eV": {"rev-vdW-DF2": -0.02, "r²SCAN+rVV10": 0.1, "optB88-vdW": -0.09, "RPBE": -0.26, "range": "0.36 eV, 306% of their mean size (0.19 eV without RPBE)", "signs": "differ"}, "rates": {"about": "By transition-state theory, at kT/h over the highest in free energy of the top and the two sides, with no tunnelling, diffusion or count of equivalent paths. Where two fragments meet, a constant is per site, and is to be multiplied by both coverages. The adsorbate's atoms vibrate harmonically on a rigid slab, with imaginary modes and those under 50 cm⁻¹ raised to that, which understates the entropy of what is loosely bound.", "°C": [200, 300, 400], "forward": {"rev-vdW-DF2_zero_point_change_to_the_top_eV": -0.03, "rev-vdW-DF2_prefactor_over_the_top_at_300_°C_per_s": "2.7e+13", "log10_rate_constant_per_s": {"rev-vdW-DF2": [9.4, 10.2, 10.7], "r²SCAN+rVV10": [8.6, 9.5, 10.1], "optB88-vdW": [10.0, 10.7, 11.1], "RPBE": [10.1, 10.8, 11.2], "range": [1.5, 1.3, 1.1], "range_without_RPBE": [1.4, 1.2, 1.0]}}, "backward": {"rev-vdW-DF2_zero_point_change_to_the_top_eV": -0.01, "rev-vdW-DF2_prefactor_over_the_top_at_300_°C_per_s": "1.3e+12", "log10_rate_constant_per_s": {"rev-vdW-DF2": [7.8, 8.6, 9.1], "r²SCAN+rVV10": [8.2, 8.9, 9.4], "optB88-vdW": [7.6, 8.4, 9.0], "RPBE": [5.9, 7.0, 7.8], "range": [2.3, 1.9, 1.6], "range_without_RPBE": [0.6, 0.5, 0.4]}}}, "in_rev-vdW-DF2": {"apart": {"Al(C2H5)(EtCp)*": "Al to 2 Al and 2 Ir; C to 1 Ir (×4); C to 1 Al", "Al(C2H5)*": "Al to 2 Al and 2 Ir", "(EtCp)*": "C to 1 Ir (×3)"}, "along_the_path": {"before": {"eV_against_the_top_on_the_structures_mesh": -0.25, "parting_Al1–C23_Å": 2.27, "bonded": "Al to 2 Al and 2 Ir; C to 1 Ir (×4); C to 1 Al"}, "top": {"eV_against_the_top_on_the_structures_mesh": 0.0, "parting_Al1–C23_Å": 2.57, "bonded": "Al to 2 Al and 2 Ir; C to 1 Ir (×3)"}, "after": {"eV_against_the_top_on_the_structures_mesh": -0.06, "parting_Al1–C23_Å": 3.0, "bonded": "Al to 2 Al and 2 Ir; C to 1 Ir (×3)"}}, "at_the_top": {"bonds_to_the_slab_Å": {"Al1–Ir(s)": [2.48, 2.51], "Al1–Al(s)": [2.72, 2.97], "C17–Ir(s)": [2.25], "C19–Ir(s)": [2.21], "C21–Ir(s)": [2.31]}, "own_bonds_Å": {"Al1–C2": 1.98, "C2–C5": 1.54, "C9–C13": 1.52, "C13–C16": 1.5, "C16–C17": 1.45, "C17–C19": 1.51, "C19–C21": 1.45, "C16–C23": 1.43, "C21–C23": 1.49}, "bader_charge_e": 0.7, "bader_charges_e": {"Al1": 1.97, "C2": -0.66, "C5": 0.03, "C9": 0.02, "C13": 0.04, "C16": -0.04, "C17": -0.13, "C19": -0.16, "C21": -0.11, "C23": -0.37}, "work_function_eV": {"clean": 5.18, "with_it": 4.49}, "d_band_centre_of_the_bonded_atoms_when_clean_eV": -1.7, "largest_move_of_a_slab_atom_Å": 0.17, "wavenumbers_cm-1": "141i 43 53 66 83 111 126 134 145 148 184 217 222 237 259 297 338 355 423 567 579 591 605 614 684 746 758 840 857 896 901 909 929 938 954 973 975 1030 1040 1054 1125 1161 1173 1207 1249 1252 1277 1304 1349 1365 1366 1383 1393 1418 1443 1447 1452 1454 2888 2907 2914 2915 2931 2962 2970 2985 2999 3015 3024 3033 3043 3085", "structure_Å": "Al1 0.00 0.00 1.81; C2 -0.75 0.52 3.56; H3 -1.30 1.46 3.36; H4 0.03 0.78 4.29; C5 -1.72 -0.53 4.14; H6 -2.20 -0.17 5.07; H7 -2.51 -0.78 3.43; H8 -1.20 -1.47 4.40; C9 2.96 0.29 3.72; H10 2.53 0.88 2.90; H11 3.70 0.93 4.23; H12 2.17 0.05 4.44; C13 3.65 -0.97 3.20; H14 4.09 -1.52 4.06; H15 4.52 -0.71 2.57; C16 2.79 -1.98 2.49; C17 3.35 -3.21 1.98; H18 4.30 -3.54 2.41; C19 2.22 -4.20 1.91; H20 2.35 -5.20 2.33; C21 1.00 -3.45 2.10; H22 0.10 -3.91 2.51; C23 1.37 -2.06 2.49; H24 0.81 -1.57 3.30; Al(s) -1.28 1.90 -0.08; Al(s) 1.21 -1.58 -0.04; Ir(s) -1.28 -0.74 -0.19; Ir(s) 1.19 1.01 -0.16; Ir(s) 3.65 -2.49 -0.13; Ir(s) 1.24 -4.16 -0.08"}}, "notes": ["Whatever has over nine atoms other than H is in a wider cell than the rest. Each energy is taken against its own cell's clean slab."], "doubts": ["Some of these results are doubtful; see the notes after them."], "notes_on_the_results": {"doubts": ["Al(C2H5)(EtCp)* has a ring that lies on the slab, and holds its Al by only one carbon, so it's well on the way to splitting."]}, "run_times": ["a search for a fragment's poses with the learned potential PET-MAD (136 atoms): 1,511 s on 16 vCPUs (AMD EPYC).", "a search for a step's saddles with the learned potential PET-MAD (136 atoms): 1,948 s on 16 vCPUs (AMD EPYC).", "rev-vdW-DF2 search for a saddle and its ends in our DFT code, with the learned potential PET-MAD choosing the steps, 2 runs (136 atoms): 1,080 to 2,050 s each on 16 vCPUs (Intel Xeon).", "rev-vdW-DF2 relaxation of a slab in our DFT code (112 atoms): 81 s on 16 vCPUs (AMD EPYC).", "rev-vdW-DF2 single point on a slab in our DFT code, with a search for lower electronic states, 3 runs (112 to 136 atoms): 57 to 974 s each on 16 vCPUs (AMD EPYC, Intel Xeon).", "r²SCAN+rVV10 single point on a slab in our DFT code, with a search for lower electronic states, 2 runs (112 to 136 atoms): 245 to 495 s each on 16 vCPUs (AMD EPYC, Intel Xeon).", "optB88-vdW single point on a slab in our DFT code, with a search for lower electronic states, 2 runs (112 to 136 atoms): 52 to 75 s each on 16 vCPUs (AMD EPYC).", "RPBE single point on a slab in our DFT code, with a search for lower electronic states, 2 runs (112 to 136 atoms): 50 to 57 s each on 16 vCPUs (AMD EPYC, Intel Xeon).", "searches for saddles and their ends with a learned potential, and not DFT (136 atoms): 10 s on one shared H100.", "rev-vdW-DF2 force constants of an adsorbate by finite differences in our DFT code, 4 runs (136 atoms): 916 to 3,365 s each on 16 vCPUs (AMD EPYC, Intel Xeon)."]}